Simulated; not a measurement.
{"formula": "Na3NpO4(O2)", "space_group": "P2_1/c", "property": "Mössbauer parameters", "of": {"nucleus": "237Np"}, "method": {"name": "r²SCAN", "program": "dft", "known_error": "In our tests its isomer shifts missed 6 measured ones by 6 mm/s on average, of a range of 92."}, "notes": ["The parameters are for atoms at rest. They are calculated with harder PAW data than usual. Velocities are for the γ ray of 59.54 keV. The coupling is eQVzz, for the ground level's tabulated quadrupole moment Q of +3886 mb (Stone, IAEA, INDC(NDS)-0833, 2021).", "The isomer shift is against NpAl₂, from the density at the nucleus by a straight line that is fitted to the measured shifts of 6 sites. So few sites, of which only one is in a metal, make the known error itself unsure. The one of Np(VI) was missed by 16 mm/s when it was left out of the fit. We haven't compared this nucleus's calculated couplings with measured ones.", "Spin–orbit coupling is left out, which can move the gradients at and beside Np. In our tests it moved some heavy elements' by next to nothing, and Bi's in Bi₂Se₃ by over half.", "Where the asymmetry is near 1, the signs and Vzz's axis say little.", "The remaining notes are on the crystal's structure and ground state.", "Where empty 5f levels set the gap, that in r²SCAN can be far narrower than a hybrid functional's, and we haven't tested it against measurement.", "With spin–orbit coupling a gap in r²SCAN is usually too narrow, so it needn't be nearer the real one than the gap without."], "values": {"sites": {"Np": {"isomer_shift_mm_per_s": -78, "quadrupole_coupling_mm_per_s": 129.37, "Vzz_1e21_V_per_m2": 66.1, "asymmetry": 0.98}}}, "structure": {"cell": {"a": 5.318, "b": 6.102, "c": 9.937, "beta": 122.03}, "sites": [["Na", "2a", 0, 0, 0], ["Na", "4e", 0.2456, 0.0512, 0.7676], ["Np", "2d", 0.5, 0, 0.5], ["O", "4e", 0.1015, 0.5929, 0.0205], ["O", "4e", 0.2332, 0.0488, 0.2755], ["O", "4e", 0.4587, 0.2029, 0.0341]], "relaxed_in": "r²SCAN", "starting_structure": "a calculated one from the Alexandria database"}, "ground_state": {"method": "r²SCAN", "program": "dft", "energy_above_hull_meV_per_atom": 81, "magnetic_order": "none"}, "notes_on_the_results": {"notes": ["At Np the asymmetry is so near 1 that the quadrupole coupling and Vzz have no sign."]}, "run_times": {"this_property": ["r²SCAN single point with electric field gradients (20 atoms, 140 k-points, 800 eV cutoff): 36 s on 16 vCPUs (Intel Xeon)."]}}